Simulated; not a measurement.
{"formula": "MnNiRhGe", "space_group": "I-4m2", "property": "relaxed structure and formation energy", "method": {"name": "r²SCAN", "program": "dft", "known_error": "On magnetic metals in our tests, it missed measured formation enthalpies by 0.08 eV per atom and volumes by 2% on average. Its competing phases and elements may have used any of our builds. Put on one zero, their energies agreed within 0.13 meV per atom in nine of ten, but about one magnetic run in fifty ended in another state."}, "notes": ["A learned potential took the relaxation's first steps, and DFT finished it. No distortion of lower symmetry was looked for, except any that an order of spins or orbitals brings, so the crystal may be unstable against one.", "The hull is built from a list of measured and predicted phases of these elements, in the same method. Most of those were relaxed by a learned potential and then loosely by DFT, which in a few left the potential's cell as it was.", "In our tests the cohesive energies of 22 transition metals missed by 0.4 eV per atom on average, and a compound carries its elements' errors in proportion.", "The states at the Fermi level are averaged over about 0.1 eV.", "Our list of phases has no other structure of this formula, so none was compared.", "r²SCAN can give a metal moments that are too large, or that the real one lacks, and can choose the wrong order."], "structure": {"cell": {"a": 3.888, "c": 6.846}, "sites": [["Mn", "2a", 0, 0, 0], ["Ni", "2c", 0, 0.5, 0.25], ["Rh", "2d", 0, 0.5, 0.75], ["Ge", "2b", 0, 0, 0.5]], "relaxed_in": "r²SCAN", "before_relaxation": {"source": "a calculated one from the Alexandria database", "space_group": "I-4m2", "cell": {"a": 3.879, "c": 7.019}, "sites": [["Mn", "2a", 0, 0, 0], ["Ni", "2c", 0, 0.5, 0.25], ["Rh", "2d", 0, 0.5, 0.75], ["Ge", "2b", 0, 0, 0.5]]}}, "values": {"formation_energy_eV_per_atom": -0.412, "energy_above_hull_meV_per_atom": 38, "cohesive_energy_eV_per_atom": 4.71, "band_gap_eV": 0.0, "states_at_fermi_level_per_eV_per_atom": 0.38, "unenhanced_sommerfeld_coefficient_mJ_per_K2_per_mol_of_atoms": 0.89, "density_g_per_cm3": 9.28, "volume_Å3_per_atom": 12.94, "magnetic_order": "ferromagnetic", "kind_of_order_is_decided_in_this_method": true, "net_moment_μB_per_formula_unit": 4.35, "dimensions_of_bonding": 3, "is_polar": false, "nearest_neighbours_Å": {"Mn–Ni": 2.59, "Mn–Rh": 2.59, "Ni–Ge": 2.59}, "neighbours": {"Mn": "4 Ni at 2.59 Å, 4 Rh at 2.59 Å and 4 Ge at 2.75 Å [cuboctahedron]", "Ni": "4 Mn at 2.59 Å, 4 Ge at 2.59 Å and 4 Rh at 2.75 Å [cuboctahedron]", "Rh": "4 Mn at 2.59 Å, 4 Ge at 2.59 Å and 4 Ni at 2.75 Å [cuboctahedron]", "Ge": "4 Ni at 2.59 Å, 4 Rh at 2.59 Å and 4 Mn at 2.75 Å [cuboctahedron]"}, "shortest_distances_of_other_pairs_Å": {"Mn–Mn": 3.89, "Ni–Ni": 3.89, "Rh–Rh": 3.89, "Ge–Ge": 3.89}, "lowest_mixture_of_other_formulas": [{"formula": "Rh2MnGe", "space_group": "Fm-3m", "share_of_atoms": 0.421, "formation_energy_eV_per_atom": -0.586, "structure_is_from": "the Materials Project"}, {"formula": "Mn6Ni16Ge7", "space_group": "Fm-3m", "share_of_atoms": 0.382, "formation_energy_eV_per_atom": -0.304, "structure_is_from": "the Materials Project"}, {"formula": "MnRhGe", "space_group": "P-62m", "share_of_atoms": 0.118, "formation_energy_eV_per_atom": -0.528, "structure_is_from": "the Materials Project"}, {"formula": "Mn2Ni3Ge", "space_group": "P6_3/mmc", "share_of_atoms": 0.079, "formation_energy_eV_per_atom": -0.312, "structure_is_from": "our own calculations"}], "energy_above_that_mixture_meV_per_atom": 38}, "notes_on_the_results": {"notes": ["The formation energy is relative to antiferromagnetic δ-Mn (lower in r²SCAN than its usual form), ferromagnetic fcc Ni, fcc Rh and diamond Ge."]}, "run_times": {"relaxation_and_ground_state": ["The learned potential PET-OMat, first guess at the structure, which DFT may not use (4 atoms): 9 s on 4 vCPUs (Intel Xeon).", "r²SCAN single point, 10 runs (spin-polarised): from 9 s (4 atoms, 200 k-points) to 45 s (16 atoms, 200 k-points, light settings) on 4 vCPUs (AMD EPYC), summing to 3.4 min.", "r²SCAN single point, 6 runs (spin-polarised): from 12 s (8 atoms, 500 k-points, light settings) to 49 s (16 atoms, 1,152 k-points) on 16 vCPUs (AMD EPYC), summing to 2.3 min.", "r²SCAN relaxation (4 atoms, 800 k-points, spin-polarised, 5 steps): 20 s on 4 vCPUs (AMD EPYC).", "r²SCAN relaxation, 6 runs (spin-polarised): from 13 s (8 atoms, 392 k-points, 5 steps) to 42 s (8 atoms, 1,029 k-points, 4 steps) on 16 vCPUs (AMD EPYC), summing to 2.6 min.", "r²SCAN single point with band energies (4 atoms, 4,608 k-points, bands at 336 k-points, spin-polarised): 15 s on 16 vCPUs (AMD EPYC).", "Together these used 97 vCPU-minutes."]}}